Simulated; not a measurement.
{"formula": "BaCrF5", "space_group": "P2_12_12_1", "property": "piezoelectric response", "method": {"name": "r²SCAN+U (U = 1 eV on Cr), from the Berry phases and stresses of strained cells, the Born charges and the vibrations at Γ, at 0 K, with those charges from Berry phases, and with the electronic permittivity in HSE06, in its magnetic order", "program": "dft", "known_error": "In our tests of r²SCAN on three crystals like wurtzite, d₃₃ was 2 to 20% from the measured one, and a soft crystal's coefficients, or those whose electrons' and atoms' parts largely cancel, can be much further off; none of those tests was on a magnet."}, "notes": ["Perturbation theory here doesn't take r²SCAN with spin, so the electronic permittivity, on which k² and g rest in part, is HSE06's. In our tests HSE06's electronic permittivity was 5% below the measured one in MnO, and 7 to 25% below PBEsol+U's in four oxides.", "The coefficients are the independent ones of one domain, in Voigt's notation, with x along a and y in the plane of a and b. e is for a held strain, and d for a free crystal.", "The remaining notes are on the crystal's structure and ground state.", "In our tests on five chlorides and bromides, the gap in r²SCAN with a U was up to 1.5 eV too narrow. We have tested no fluoride, whose gap may be several eV too narrow.", "r²SCAN+U can choose the wrong magnetic order, or give one to a crystal that really has none."], "structure": {"cell": {"a": 4.911, "b": 5.71, "c": 13.941}, "sites": [["Ba", "4a", 0.2284, 0.1592, 0.1583], ["Cr", "4a", 0.1727, 0.1459, 0.4156], ["F", "4a", 0.0139, 0.8702, 0.0021], ["F", "4a", 0.0236, 0.8954, 0.4862], ["F", "4a", 0.1282, 0.6506, 0.1684], ["F", "4a", 0.174, 0.0743, 0.8297], ["F", "4a", 0.1937, 0.6019, 0.8393]], "relaxed_in": "r²SCAN+U (U = 1 eV on Cr)", "starting_structure": "a calculated one from the Materials Project"}, "values": {"largest_longitudinal_e_C_per_m2": 0.07, "largest_longitudinal_d_pC_per_N": 1.2, "largest_shear_d_pC_per_N": 4.0, "size_of_hydrostatic_d_pC_per_N": 0.0, "largest_longitudinal_g_mV_m_per_N": 16.6, "largest_thickness_coupling_k2_percent": 0.1, "largest_shear_thickness_coupling_k2_percent": 0.4, "largest_clamped_film_e31f_C_per_m2": 0.1, "largest_harvesting_figure_GPa": 0.1, "e_C_per_m2": {"e14": 0.1, "e25": 0.0, "e36": 0.09}, "d_pC_per_N": {"d14": 4.0, "d25": 0.0, "d36": 2.4}, "elastic_constants_GPa": {"C11": 55.7, "C12": 37.5, "C13": 29.7, "C22": 79.4, "C23": 37.6, "C33": 125, "C44": 25.9, "C55": 24.0, "C66": 38.1}}, "ground_state": {"method": "r²SCAN+U", "program": "dft", "energy_above_hull_meV_per_atom": 0, "magnetic_order": "antiferromagnetic"}, "notes_on_the_results": {"notes": ["The longitudinal e is largest in size along (x, y, z) = (0.58, 0.58, 0.58), at +0.07 C/m². Of that, −0.03 comes from the electrons with the atoms held, and +0.10 from the atoms' shifts.", "A plate's most nearly longitudinal thickness vibration has a coupling k² of up to 0.1%, with the plate's normal along (x, y, z) = (0.65, 0.53, 0.54). Along it, the static permittivity with the cell held is 8.3, and the stiffness against stretching is 88 GPa. A shear thickness vibration's k² is up to 0.4%, with the normal along (x, y, z) = (0.67, 0.00, 0.74). Its motion is along (x, y, z) = (0.00, 1.00, 0.00), with an e of 0.10 C/m² in size and a stiffness at zero field of 31.3 GPa. The static permittivity along that normal is 8.2.", "In a film that its substrate holds in the plane, the transverse coefficient e₃₁,f, which is the charge on its faces for a stretch in the plane, is up to 0.10 C/m² in size, with the film's normal along (x, y, z) = (0.74, 0.57, 0.36). With that normal, e₃₁,f is −0.10 C/m² for a stretch along (x, y, z) = (0.18, −0.68, 0.71), against 0.00 for one across that. Of the −0.10, +0.02 comes from the electrons with the atoms held, and −0.12 from the atoms' shifts, to which the vibration at 108 cm⁻¹ (58% Ba and 32% F, by kinetic energy) gives −0.10. The harvesting figure e₃₁,f²/ε is up to 0.1 GPa, with the normal along (x, y, z) = (0.74, 0.57, 0.36), where the film's relative permittivity is 8.4.", "In size, the largest longitudinal d is 1.2 pC/N, along (x, y, z) = (0.58, 0.58, 0.58). The largest voltage coefficient g of a plate with electrodes on its faces, which is d over the free crystal's permittivity, both along its normal, is 16.6 mV m/N, along (x, y, z) = (0.57, 0.57, 0.58). The largest shear coefficient of any cut is 4.0 pC/N in size, with the field along a, and the shear in the plane normal to the field. The crystal isn't polar, so an equal pressure on all sides gives no polarisation.", "For comparison, the crystal was relaxed again and calculated wholly in PBEsol, with a U of 2.8 eV on Cr. Its volume there is 0.7% smaller. That gives a largest longitudinal e of 0.07 C/m² and d of 1.2 pC/N. That relaxation, and any run in PBEsol with phonons or Berry phases, count in this record's times, but not in its values."]}, "run_times": {"this_property": ["r²SCAN+U finite-difference Γ-point phonons with their ground state (28 atoms, 24 k-points, spin-polarised): 48 min on 16 vCPUs (AMD EPYC).", "r²SCAN+U single point with Berry-phase polarisation, 50 runs (28 atoms, spin-polarised): from 76 s (40 k-points) to 3.3 min (50 k-points) on 16 vCPUs (AMD EPYC), summing to 93 min.", "HSE06 single point (28 atoms, 8 k-points, spin-polarised): 60 s on 16 vCPUs (AMD EPYC).", "HSE06 DFPT permittivity and Born charges with their ground state (28 atoms, 8 k-points, spin-polarised): 10 min on 32 vCPUs (AMD EPYC).", "PBEsol+U single point (28 atoms, 24 k-points, spin-polarised): 30 s on 4 vCPUs (AMD EPYC).", "PBEsol+U single point (28 atoms, 100 k-points, spin-polarised): 37 s on 16 vCPUs (AMD EPYC).", "PBEsol+U relaxation (28 atoms, 24 k-points, spin-polarised, 5 steps): 25 s on 16 vCPUs (AMD EPYC).", "PBEsol+U single point with band energies, 2 runs (28 atoms, 100 k-points, spin-polarised): 89 s (bands at 57 k-points) and 1.8 min (bands at 109 k-points) on 16 vCPUs (AMD EPYC).", "PBEsol+U DFPT Γ-point phonons, permittivity and Born charges with their ground state (28 atoms, 24 k-points, spin-polarised): 39 min on 16 vCPUs (AMD EPYC).", "PBEsol+U single point with Berry-phase polarisation, 7 runs (28 atoms, 50 k-points, spin-polarised): 99 s to 2.4 min each on 16 vCPUs (AMD EPYC), summing to 13 min.", "Together these used 58 vCPU-hours."]}}